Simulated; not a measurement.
{"formula": "SrV2F12", "space_group": "P-4m2", "property": "band gap", "method": {"name": "HSE06, without phonons or spin–orbit coupling, but for the values that name the coupling", "program": "dft", "known_error": "We have no test on such crystals, and in our tests on other compounds of early transition metals HSE06 was usually wider than the measured gap, mostly an edge of absorption, by 0.4 to 1.0 eV."}, "caution": "The crystal's structure or ground state is in some doubt; see the notes after the results.", "values": {"band_gap_eV": 4.83, "gap_type": "indirect", "valence_top_at": "M", "conduction_bottom_at": "Z", "least_direct_gap_eV": 4.89, "least_direct_gap_at": "Γ", "band_gap_with_spin_orbit_eV": 4.82}, "structure": {"cell": {"a": 5.224, "c": 8.033}, "sites": [["Sr", "1a", 0, 0, 0], ["V", "2g", 0, 0.5, 0.2717], ["F", "2g", 0, 0.5, 0.033], ["F", "2g", 0, 0.5, 0.4843], ["F", "8l", 0.2343, 0.2582, 0.2469]], "relaxed_in": "r²SCAN+rVV10", "starting_structure": "a calculated one, made by putting other elements into a structure from the Materials Project or the Crystallography Open Database and relaxing it with the learned potential PET-OMat"}, "ground_state": {"method": "r²SCAN+rVV10", "program": "dft", "energy_above_hull_meV_per_atom": 55, "band_gap_eV": 3.31, "magnetic_order": "none"}, "notes_on_the_results": {"notes": ["The gap with spin–orbit coupling is HSE06's, less the 0.01 eV that the coupling takes from the gap in r²SCAN on this structure.", "The remaining notes are on the crystal's structure and ground state.", "The crystal lies 55 meV per atom above another structure of this formula, one built by analogy with a form of MgCr₂F₁₂, in space group P-1."]}, "run_times": {"this_property": ["HSE06 single point (15 atoms, 32 k-points): 10 s on 16 vCPUs (AMD EPYC).", "r²SCAN single point, 2 runs (15 atoms): 8 s (36 k-points) and 22 s (245 k-points) on 4 vCPUs (AMD EPYC).", "r²SCAN single point with band energies, 2 runs (15 atoms, 36 k-points): 9 s (bands at 9 k-points) and 13 s (bands at 41 k-points) on 4 vCPUs (AMD EPYC).", "r²SCAN+SOC single point with band energies (15 atoms, 36 k-points, with a search for the band edges over many further k-points): 30 s on 16 vCPUs (AMD EPYC).", "Together these used 14 vCPU-minutes.", "Of these, the runs added for a study of the band edges with spin–orbit coupling (methods run: r²SCAN, r²SCAN+SOC) used 11 vCPU-minutes.", "A calculation may also rest on runs that weren't added for it."]}}